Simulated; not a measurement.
{"formula": "InSe", "space_group": "C2/m", "property": "Bader charges", "method": {"name": "r²SCAN+rVV10, with Bader's analysis of the density", "program": "our DFT code", "known_error": "In our tests on over 100 crystals, our DFT code's and VASP's mean charges of an element differed by 0.01 e in the median, and by about 0.3 e at most, in perchlorates, where our DFT code's match a calculation with all the electrons."}, "notes": ["A Bader charge is not an oxidation state: in a salt it's usually smaller, and in an alloy it also counts how the atoms share the space.", "Our own script averages the atoms' charges, and gives any maximum of the density on a bond between two like atoms of a non-metal or metalloid to those atoms.", "The remaining notes are on the crystal's structure and ground state.", "The gap in r²SCAN+rVV10 is typically 20 to 30% too narrow, by our tests."], "caution": "The crystal's structure or ground state is in some doubt; see the notes after the results.", "values": {"mean_charges_e": {"In": 0.83, "Se": -0.83}, "mean_basin_volumes_Å3": {"In": 22.7, "Se": 30.6}}, "structure": {"cell": {"a": 11.752, "b": 4.106, "c": 4.711, "beta": 110.35}, "sites": [["In", "4i", 0.1131, 0, 0.4644], ["Se", "4i", 0.3424, 0, 0.8506]], "relaxed_in": "r²SCAN+rVV10", "starting_structure": "a calculated one from the Materials Project"}, "ground_state": {"method": "r²SCAN+rVV10", "program": "our DFT code", "energy_above_hull_meV_per_atom": 14, "magnetic_order": "none"}, "notes_on_the_results": {"notes": ["The remaining notes are on the crystal's structure and ground state.", "The crystal lies 14 meV per atom above another structure of this formula, one from the Materials Project in space group R3m."]}, "run_times": {"this_property": ["Our DFT code, r²SCAN+rVV10 single point with Bader charges (4 atoms, 360 k-points): 8 s on 4 vCPUs (AMD EPYC)."]}}